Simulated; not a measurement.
{"formula": "C13H10BrN3", "space_group": "P2_1", "property": "spin–orbit splittings at the band edges", "method": {"name": "r²SCAN with spin–orbit coupling", "program": "dft", "known_error": "In our tests on 11 semiconductors with no atom heavier than tellurium, r²SCAN's split-off energies were typically 5% under the measured ones (in Carrier and Wei, arXiv:cond-mat/0403409), while its gaps are usually too narrow, and its spin splittings have had only one test against measurement (Sakano et al., arXiv:1205.3005)."}, "notes": ["The bands, and so the gap, were made self-consistent with spin–orbit coupling, with no atom moved.", "Coordinates of k are in the reciprocal axes of the conventional cell.", "The remaining notes are on the crystal's structure and ground state.", "In a crystal of molecules, the gap in r²SCAN+rVV10 was typically 35 to 45% narrower than by G₀W₀ in our tests."], "values": {"r²SCAN_gap_without_the_coupling_eV": 2.54, "r²SCAN_gap_with_the_coupling_eV": 2.54, "valence_top_at": "zone-boundary point k = (0, 0, 0.5)", "conduction_bottom_at": "zone-boundary point k = (0.5, 0, −0.5)", "valence_spin_splitting_meV": 0, "valence_spin_splitting_coefficient_α_eV_Å": "under 0.05", "conduction_spin_splitting_meV": 0, "conduction_spin_splitting_coefficient_α_eV_Å": "under 0.05"}, "structure": {"cell": {"a": 3.737, "b": 10.673, "c": 13.642, "beta": 96.97}, "sites": [["C", "2a", 0.0438, 0, 0.1402], ["C", "2a", 0.1011, 0.8807, 0.7175], ["C", "2a", 0.1257, 0.9721, 0.7905], ["C", "2a", 0.1326, 0.3965, 0.9045], ["C", "2a", 0.1545, 0.9637, 0.2376], ["C", "2a", 0.1918, 0.9117, 0.6248], ["C", "2a", 0.2328, 0.0939, 0.77], ["C", "2a", 0.2574, 0.1881, 0.8486], ["C", "2a", 0.3071, 0.0313, 0.6037], ["C", "2a", 0.3234, 0.1228, 0.6761], ["C", "2a", 0.3555, 0.039, 0.3177], ["C", "2a", 0.4132, 0.1659, 0.944], ["C", "2a", 0.4233, 0.2618, 0.0147], ["H", "2a", 0.0052, 0.7875, 0.732], ["H", "2a", 0.0487, 0.9499, 0.8627], ["H", "2a", 0.0925, 0.0875, 0.1048], ["H", "2a", 0.1708, 0.0835, 0.3636], ["H", "2a", 0.3827, 0.0531, 0.5315], ["H", "2a", 0.4153, 0.216, 0.6607], ["H", "2a", 0.54, 0.9796, 0.3654], ["H", "2a", 0.49, 0.6131, 0.7128], ["H", "2a", 0.4489, 0.7449, 0.9105], ["H", "2a", 0.4714, 0.5744, 0.0378], ["N", "2a", 0.0556, 0.8458, 0.2562], ["N", "2a", 0.1204, 0.3052, 0.8299], ["N", "2a", 0.2857, 0.3746, 0.9969], ["Br", "2a", 0.1471, 0.7908, 0.5221]], "relaxed_in": "r²SCAN+rVV10", "starting_structure": "a measured one from the Crystallography Open Database"}, "ground_state": {"method": "r²SCAN+rVV10", "program": "dft", "energy_above_hull_meV_per_atom": 281, "magnetic_order": "none"}, "notes_on_the_results": {"notes": ["Without the coupling, neither edge is a threefold level that lies clear of the other bands, so no split-off energy is given.", "Spins at the valence edge: the band's two branches lie within 1 meV of each other. Near the zone-boundary point k = (0, 0, 0.5) they have no splitting that is linear in k, or one with a coefficient under 0.05 eV Å. The fit gives about 0.007, which is too small to be resolved here.", "Spins at the conduction edge: the band's two branches lie within 1 meV of each other. Near the zone-boundary point k = (0.5, 0, −0.5) they have no splitting that is linear in k, or one with a coefficient under 0.05 eV Å.", "The remaining notes are on the crystal's structure and ground state.", "Its volume ends 7% smaller than in the measured structure from which it began. The calculation leaves out thermal and zero-point expansion."]}, "run_times": {"this_property": ["r²SCAN single point, 2 runs (54 atoms): 7 s (24 k-points) and 28 s (90 k-points) on 16 vCPUs.", "r²SCAN single point with band energies, 2 runs (54 atoms, 24 k-points): 20 s (bands at 36 k-points) and 22 s (bands at 64 k-points) on 16 vCPUs (AMD EPYC).", "r²SCAN+SOC single point with band energies (54 atoms, 24 k-points, with a search for the band edges over many further k-points): 83 s on 16 vCPUs (AMD EPYC).", "Together these used 43 vCPU-minutes."]}}